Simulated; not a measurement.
{"material": "amorphous Sb₃₁As₂₆Se₃₂Te₁₁", "nominal_atomic_percent": {"As": 26.0, "Sb": 31.0, "Se": 32.0, "Te": 11.0}, "how_its_cells_were_made": "A learned potential (a NEP) cooled 6 melts of about 100 atoms (starting temperature 1200 K) at 0.7 K/ps, under 0.3 GPa, and another, PET-MAD, annealed them. VASP, in r²SCAN+rVV10 without spin, then relaxed each glass's atoms and volume at 0 K. The melts were cooled under a load, which was chosen to bring six trial glasses near their measured densities. So fast a quench leaves more disorder than a real glass has, and the composition may really crystallise or unmix.", "cell": "Number 4 of 6. One cell's values scatter about the glass's.", "atoms_in_the_cell": {"As": 26, "Sb": 32, "Se": 32, "Te": 11}, "structure": {"method": "A learned potential's quench, last relaxed in r²SCAN+rVV10 by our DFT code.", "cubic_cell_side_angstrom": 14.547, "positions_angstrom": {"As": [[11.45, 10.97, 7.35], [0.25, 9.59, 6.93], [5.97, 3.94, 2.22], [11.52, 5.6, 6.28], [13.82, 7.84, 8.37], [9.78, 9.17, 7.02], [6.9, 7.93, 7.81], [5.39, 8.74, 6.02], [13.67, 2.67, 6.38], [7.87, 10.19, 8.23], [3.49, 10.26, 3.82], [1.86, 9.27, 12.74], [12.33, 13.84, 4.75], [9.52, 10.65, 14.43], [1.11, 8.36, 9.93], [12.35, 9.16, 9.8], [10.38, 4.26, 4.62], [14.28, 2.16, 2.56], [1.41, 11.36, 4.54], [11.73, 3.57, 7.71], [5.19, 7.85, 9.67], [6.34, 3.23, 4.5], [2.58, 2.21, 11.29], [0.54, 10.9, 2.31], [0.09, 14.26, 2.63], [13.06, 10.57, 5.51]], "Sb": [[14.43, 8.36, 2.47], [7.52, 13.44, 1.81], [14.09, 5.19, 5.47], [3.05, 8.22, 8.05], [1.7, 2.42, 8.72], [9.69, 12.71, 11.6], [5.44, 0.27, 13.34], [0.03, 0.15, 13.25], [12.68, 8.65, 12.56], [4.62, 5.21, 9.92], [12.01, 3.31, 13.92], [0.74, 11.59, 8.65], [3.29, 11.06, 1.18], [10.24, 13.17, 6.36], [6.44, 8.58, 3.53], [4.82, 13.91, 9.69], [7.72, 7.03, 12.2], [8.49, 0.94, 9.37], [6.42, 11.22, 6.15], [12.13, 2.03, 4.31], [3.9, 4.06, 5.29], [10.34, 4.56, 10.34], [1.95, 14.03, 4.63], [7.25, 3.93, 14.26], [4.31, 6.02, 3.09], [6.76, 0.65, 5.18], [5.59, 10.31, 12.75], [12.94, 12.06, 1.23], [3.66, 2.77, 1.55], [11.04, 5.65, 2.44], [1.02, 5.91, 11.02], [7.75, 5.15, 5.95]], "Se": [[2.45, 14.38, 11.23], [11.43, 9.78, 1.03], [2.56, 5.17, 1.41], [10.29, 12.92, 14.13], [11.17, 12.59, 3.08], [6.91, 6.57, 0.05], [1.36, 2.66, 4.22], [7.72, 0.79, 14.42], [7.06, 4.69, 11.36], [10.33, 7.99, 9.16], [7.32, 13.5, 8.34], [13.59, 5.23, 2.89], [10.26, 3.4, 1.32], [3.38, 6.09, 12.07], [14.39, 6.81, 13.27], [5.87, 1.4, 10.99], [2.73, 8.66, 0.38], [12.49, 0.87, 0.17], [3.22, 11.28, 12.38], [8.75, 0.44, 3.57], [0.55, 2.63, 12.63], [12.59, 8.46, 4.41], [12.87, 4.5, 9.64], [2.17, 4.96, 8.33], [4.73, 3.09, 13.71], [14.44, 10.67, 12.96], [5.29, 5.57, 6.84], [6.56, 12.57, 11.97], [8.06, 6.57, 3.75], [9.68, 10.14, 12.0], [1.67, 14.37, 0.8], [5.92, 10.71, 0.74]], "Te": [[4.07, 1.3, 7.61], [10.3, 2.24, 11.97], [11.32, 0.15, 8.59], [8.83, 2.14, 6.83], [2.17, 7.97, 4.16], [10.48, 6.26, 12.6], [8.31, 10.73, 4.07], [5.0, 14.14, 2.82], [0.27, 13.88, 7.01], [12.38, 12.97, 10.49], [3.47, 11.07, 8.07]]}}, "density": {"method": "The volume that VASP's r²SCAN+rVV10 gave after the learned potential's quench.", "known_error": "It was about 4% under the measured density in 32 chalcogenide glasses and films.", "g_per_cm3": 5.27}, "thermal_conductivity": {"method": "Calculated by the harmonic theory of Allen and Feldman, in r²SCAN+rVV10 without spin, by our plane-wave PAW DFT code. That relaxed the cell's atoms again at its volume, to 0.003 eV/Å, and found its force constants by perturbation theory, at 300 eV and Γ. They were interpolated to 4×4×4 wavevectors, with the long-ranged forces of the Born charges. A mode's diffusivity sums its couplings to the others by the heat flux, and we gave that sum's delta function a Gaussian's standard deviation of 0.33 meV, which is four spacings of the lower half of the modes. The modes have Bose–Einstein statistics, and the structure is frozen at every temperature. Anharmonicity, the long free paths of sound waves, any electrons' heat and a film's interfaces are left out.", "known_error": "It usually reads low, and it failed its check on changes. For about 35 chalcogenide glasses and films at room temperature, it gave a median of about 0.75 of the measured value, and 0.6 to 1.15 for eight in ten. Most bulk selenides read about 0.7, as did Ge₂Sb₂Te₅, the best-measured film, while one laboratory's films and two Te-rich glasses mostly read high. It followed the changes among bulk Ge–Ga–Se glasses, but among like tellurides it did worse than assuming none. Other temperatures are unchecked, and many such glasses soften or crystallise below 600 K.", "cautions": ["Some of these results are doubtful; see the notes after them."], "at_300_k_w_per_m_k": 0.157, "along_x_y_and_z_at_300_k_w_per_m_k": [0.167, 0.144, 0.16], "by_temperature_w_per_m_k": {"100 K": 0.144, "150 K": 0.152, "200 K": 0.155, "250 K": 0.156, "300 K": 0.157, "400 K": 0.158, "500 K": 0.158, "600 K": 0.158}, "notes_on_the_results": {"cautions": ["In this cell, some interpolated modes away from Γ are imaginary, and are left out."]}}, "dielectric_response": {"method": "Perturbation theory in r²SCAN+rVV10 by our DFT code, on one shifted k-point, with the ions' part from the harmonic modes at Γ. One soft mode can dominate that part in a cell.", "known_error": "These weren't checked against measurements, and defect levels in a quenched cell's gap can inflate them. In 99 chalcogenide cells the electronic constant was a median 6% above that of a method in VASP, and the static one 9%. In this cell, the program warned that the k-points may be too few for this response.", "electronic_dielectric_constant": 14.2, "static_dielectric_constant": 28.7, "mean_born_charges_e": {"As": 0.12, "Sb": 2.82, "Se": -2.24, "Te": -1.97}}, "run_times": ["r²SCAN+rVV10 relaxation, perturbation theory with a field and Allen–Feldman sums in our DFT code (101 atoms): 1,219 s on 16 vCPUs (AMD EPYC)."]}